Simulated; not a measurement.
{"formula": "HfNb3C4", "space_group": "Cmmm", "property": "relaxed structure and formation energy", "method": {"name": "r²SCAN", "program": "dft", "known_error": "On alloys and other crystals with few anions or none in our tests, it missed measured formation enthalpies by 0.05 eV per atom and volumes by 1.5% on average. Its competing phases and elements may have used any of our builds. Put on one zero, their energies agreed within 0.13 meV per atom in nine of ten, but about one magnetic run in fifty ended in another state."}, "notes": ["A learned potential took the relaxation's first steps, and DFT finished it. No distortion of lower symmetry was looked for, except any that an order of spins or orbitals brings, so the crystal may be unstable against one.", "The values with spin–orbit coupling rest on a further run, with no atom moved. All the others leave it out.", "The hull is built from a list of measured and predicted phases of these elements, in the same method. Most of those were relaxed by a learned potential and then loosely by DFT, which in a few left the potential's cell as it was.", "In our tests the cohesive energies of 22 transition metals missed by 0.4 eV per atom on average, and a compound carries its elements' errors in proportion.", "The states at the Fermi level are averaged over about 0.1 eV.", "A label such as Nb1 counts that element's sites, in the structure's order.", "The formation energy is relative to hcp Hf, bcc Nb and graphite.", "Our list of phases has no other structure of this formula, so none was compared."], "values": {"formation_energy_eV_per_atom": -0.759, "energy_above_hull_meV_per_atom": 3, "cohesive_energy_eV_per_atom": 7.77, "band_gap_eV": 0.0, "states_at_fermi_level_per_eV_per_atom": 0.35, "unenhanced_sommerfeld_coefficient_mJ_per_K2_per_mol_of_atoms": 0.82, "density_g_per_cm3": 9.1, "volume_Å3_per_atom": 11.52, "magnetic_order": "none", "formation_energy_with_spin_orbit_eV_per_atom": -0.758, "band_gap_with_spin_orbit_eV": 0.0, "states_at_fermi_level_with_spin_orbit_per_eV_per_atom": 0.35, "dimensions_of_bonding": 3, "is_polar": false, "nearest_neighbours_Å": {"Nb–C": 2.24, "Hf–C": 2.28}, "neighbours": {"Hf": "6 C at 2.28 Å, 10 Nb (8 at 3.19 and 2 at 3.20 Å) and 2 Hf at 3.19 Å [HfC₆ octahedron]", "Nb1": "6 C at 2.24 Å, 10 Nb at 3.19 Å and 2 Hf at 3.20 Å [NbC₆ octahedron]", "Nb2": "6 C at 2.26 Å, 4 Hf at 3.19 Å and 8 Nb (6 at 3.19 and 2 at 3.20 Å) [NbC₆ octahedron]", "C1": "4 Nb (2 at 2.24 and 2 at 2.26 Å) and 2 Hf at 2.28 Å", "C2": "5 Nb (1 at 2.24 and 4 at 2.26 Å) and 1 Hf at 2.28 Å"}, "lowest_mixture_of_other_formulas": [{"formula": "HfNbC2", "space_group": "R-3m", "share_of_atoms": 0.5, "formation_energy_eV_per_atom": -0.88, "structure_is_from": "the Materials Project"}, {"formula": "Nb6C5", "space_group": "P3_112", "share_of_atoms": 0.458, "formation_energy_eV_per_atom": -0.702, "structure_is_by_analogy": true}, {"formula": "C", "share_of_atoms": 0.042}], "energy_above_that_mixture_meV_per_atom": 3}, "structure": {"cell": {"a": 6.396, "b": 9.024, "c": 3.194}, "sites": [["Hf", "2a", 0, 0, 0], ["Nb", "2b", 0.5, 0, 0], ["Nb", "4f", 0.25, 0.25, 0.5], ["C", "4h", 0.2541, 0, 0.5], ["C", "4i", 0, 0.2522, 0]], "relaxed_in": "r²SCAN", "before_relaxation": {"source": "a calculated one from the Alexandria database", "space_group": "Cmmm", "cell": {"a": 6.407, "b": 9.096, "c": 3.206}, "sites": [["Hf", "2a", 0, 0, 0], ["Nb", "2b", 0.5, 0, 0], ["Nb", "4f", 0.25, 0.25, 0.5], ["C", "4h", 0.2531, 0, 0.5], ["C", "4i", 0, 0.2516, 0]]}}, "notes_on_the_results": {"notes": ["Through its 6 C, Hf shares edges with 2 Hf and 10 Nb, and corners with 6 Nb. Through its 6 C, Nb1 shares edges with 2 Hf and 10 Nb, and corners with 6 Hf. Through its 6 C, Nb2 shares edges with 4 Hf and 8 Nb, and corners with 6 Nb (Nb–C–Nb 179°).", "No lower state came from starting with parallel spins."]}, "run_times": {"relaxation_and_ground_state": ["The learned potential PET-MAD, first guess at the structure, which DFT may not use (8 atoms): 14 s on 4 vCPUs (AMD EPYC).", "r²SCAN single point, 5 runs (8 atoms): from 8 s (96 k-points, spin-polarised) to 25 s (960 k-points) on 4 vCPUs (AMD EPYC), summing to 71 s.", "r²SCAN relaxation, 2 runs (8 atoms): 9 s (384 k-points, 5 steps) and 14 s (960 k-points, 4 steps) on 16 vCPUs (AMD EPYC).", "r²SCAN single point with band energies (8 atoms, 432 k-points, bands at 406 k-points): 13 s on 16 vCPUs (AMD EPYC).", "r²SCAN single point with density of states (8 atoms, 250 k-points, 2,000-point k-mesh for the density of states): 10 s on 16 vCPUs (AMD EPYC).", "r²SCAN+SOC single point with density of states (8 atoms, 250 k-points, 2,000-point k-mesh for the density of states): 18 s on 16 vCPUs (AMD EPYC).", "Together these used 23 vCPU-minutes."]}}